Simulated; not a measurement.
{"material": "an amorphous solid of 77.6% SiO₂, 22.4% Na₂O by moles", "nominal_atomic_percent": {"Na": 14.93, "O": 59.2, "Si": 25.87}, "how_its_cells_were_made": "The learned potential PET-MAD-S 1.6 cooled 6 melts of about 100 atoms (starting temperature 3800 to 4200 K) at 83 to 93 K/ps, with its pressure corrected to DFT's, to 45% of their starting temperature, and then to 300 K in a few ps. VASP, in r²SCAN+rVV10 without spin, then relaxed each glass's atoms and volume at 0 K. Springs kept the hot anions from pairing. So fast a quench leaves more disorder than a real glass has, and the composition may really crystallise or unmix.", "cell": "Number 6 of 6. One cell's values scatter about the glass's.", "atoms_in_the_cell": {"Na": 16, "O": 60, "Si": 26}, "structure": {"method": "A learned potential's quench, last relaxed in r²SCAN+rVV10 by our DFT code.", "cubic_cell_side_angstrom": 11.476, "positions_angstrom": {"Na": [[7.65, 5.21, 6.36], [3.62, 7.7, 1.26], [7.08, 5.84, 1.13], [4.04, 5.14, 3.25], [0.37, 0.79, 6.46], [2.64, 10.84, 9.91], [0.28, 0.72, 0.78], [5.8, 7.29, 3.91], [0.6, 4.82, 1.39], [8.71, 2.0, 0.4], [6.34, 9.93, 2.46], [5.65, 9.16, 10.94], [0.48, 2.39, 3.39], [3.2, 1.07, 4.91], [0.53, 8.78, 1.19], [3.48, 9.1, 5.1]], "O": [[9.32, 1.89, 8.76], [9.08, 11.09, 4.02], [0.45, 1.9, 8.58], [7.16, 1.31, 4.75], [4.55, 6.85, 8.37], [0.38, 7.51, 6.86], [0.89, 9.46, 8.62], [0.08, 6.25, 10.92], [9.61, 7.17, 0.86], [1.04, 4.92, 6.74], [7.68, 9.7, 6.35], [5.29, 8.92, 6.95], [7.51, 7.94, 2.37], [1.46, 6.85, 1.96], [3.3, 4.38, 5.61], [6.83, 7.26, 10.89], [1.13, 4.32, 9.57], [2.72, 5.71, 11.09], [7.95, 11.21, 8.4], [9.76, 7.03, 3.45], [3.93, 3.47, 0.45], [2.56, 3.06, 7.78], [8.44, 4.75, 4.24], [0.07, 11.2, 3.12], [1.06, 6.41, 4.53], [8.22, 3.57, 1.82], [7.55, 8.58, 8.76], [1.68, 6.95, 9.04], [1.41, 2.54, 5.41], [1.86, 10.45, 0.53], [1.67, 10.89, 5.31], [7.1, 1.97, 7.29], [3.62, 0.91, 0.85], [5.74, 5.1, 4.97], [5.03, 2.53, 5.73], [2.84, 8.41, 7.22], [10.73, 2.2, 10.97], [9.86, 9.49, 8.0], [4.15, 9.33, 9.37], [10.67, 8.75, 10.5], [4.83, 5.8, 1.2], [7.02, 5.97, 8.54], [9.21, 6.71, 9.71], [5.05, 4.91, 10.09], [2.71, 11.08, 2.97], [5.58, 11.46, 6.34], [1.28, 8.89, 3.58], [9.46, 2.24, 3.97], [3.43, 7.32, 3.71], [1.6, 2.62, 1.42], [10.81, 11.31, 9.68], [5.25, 4.44, 7.5], [10.52, 4.44, 3.14], [9.93, 9.29, 2.28], [9.56, 0.31, 1.47], [10.31, 5.76, 5.67], [5.7, 9.55, 4.48], [2.4, 2.06, 10.32], [9.27, 0.91, 6.3], [4.43, 9.89, 1.25]], "Si": [[8.25, 9.69, 7.86], [2.02, 3.67, 6.34], [0.4, 6.17, 5.96], [5.43, 5.55, 8.67], [9.85, 5.61, 4.12], [10.23, 7.2, 10.85], [1.44, 5.8, 10.12], [3.17, 10.87, 1.36], [1.44, 8.08, 7.93], [1.41, 10.5, 3.8], [9.98, 10.87, 2.66], [4.18, 5.01, 0.0], [1.87, 7.34, 3.41], [6.17, 1.45, 6.04], [8.74, 1.0, 4.74], [4.26, 8.43, 8.1], [6.09, 9.9, 5.95], [1.67, 2.86, 9.12], [9.0, 3.61, 3.15], [10.68, 1.49, 9.6], [10.88, 9.77, 9.23], [2.83, 2.28, 0.47], [4.88, 4.2, 5.93], [8.42, 1.12, 7.71], [7.62, 7.14, 9.56], [9.07, 7.9, 2.25]]}}, "density": {"method": "The volume that VASP's r²SCAN+rVV10 gave after the learned potential's quench.", "known_error": "It was 4% from the measured density (root mean square) in 45 oxide glasses and dense films.", "g_per_cm3": 2.26}, "thermal_conductivity": {"method": "Calculated by the harmonic theory of Allen and Feldman, in r²SCAN+rVV10 without spin, by our plane-wave PAW DFT code. That relaxed the cell's atoms again at its volume, to 0.003 eV/Å, and found its force constants by perturbation theory, at 500 eV and Γ. They were interpolated to 4×4×4 wavevectors, with the long-ranged forces of the Born charges. A mode's diffusivity sums its couplings to the others by the heat flux, and we gave that sum's delta function a Gaussian's standard deviation of 1.2 meV, which is four spacings of the lower half of the modes. The modes have Bose–Einstein statistics, and the structure is frozen at every temperature. Anharmonicity, the long free paths of sound waves, any electrons' heat and a film's interfaces are left out.", "known_error": "It usually reads low, and it failed its check on films. For about 55 bulk oxide glasses at room temperature, it gave a median 0.8 of the measured value, and 0.65 to 1.1 for eight in ten. About a quarter of those were measured as diffusivities, which we multiplied by our own heat capacities. For 19 oxide and nitride films the median was 0.8 too, but that range was 0.5 to 1.6, and it predicted the changes between one laboratory's films no better than assuming none. In–Zn and In–Ga–Zn oxides read 0.45 to 0.75, and no oxide of Hf or Zr could be checked. Other temperatures are nearly unchecked, and the cold values can be much lower still, as Si₃N₄'s was at 100 K.", "at_300_k_w_per_m_k": 0.746, "along_x_y_and_z_at_300_k_w_per_m_k": [0.659, 0.85, 0.73], "by_temperature_w_per_m_k": {"100 K": 0.405, "150 K": 0.543, "200 K": 0.634, "250 K": 0.699, "300 K": 0.746, "400 K": 0.812, "500 K": 0.854, "600 K": 0.881}}, "dielectric_response": {"method": "Perturbation theory in r²SCAN+rVV10 by our DFT code, on a shifted 2×2×2 mesh, with the ions' part from the harmonic modes at Γ. One soft mode can dominate that part in a cell.", "known_error": "These weren't themselves checked against measurements. In 356 oxide cells both constants were a median 2% above those of a method in VASP, whose static constant erred by about 25% against measured oxides. That one was 1.6 to 1.8 times too high for five of nine films with much La or Zr, and only 0.4 to 0.6 of the four highest measured constants, those of Nb₂O₅, SrTa₂O₆, LaLuO₃ and a bismuth borate.", "electronic_dielectric_constant": 2.16, "static_dielectric_constant": 4.84, "mean_born_charges_e": {"Na": 1.05, "O": -1.59, "Si": 3.01}}, "run_times": ["r²SCAN+rVV10 relaxation, perturbation theory with a field and Allen–Feldman sums in our DFT code (102 atoms): 448 s on 16 vCPUs (AMD EPYC)."]}